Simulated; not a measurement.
{"formula": "C9H15NOS", "space_group": "P-1", "property": "electric field gradients and quadrupole couplings", "method": {"name": "r²SCAN+rVV10", "program": "dft", "known_error": "In our tests on 74 crystals, 83 quadrupole couplings of various elements lay typically 10% from the measured ones, and within 25% four times in five, though small ones can be far off."}, "notes": ["The gradients are for atoms at rest. Vzz is the tensor's principal value of largest size. A coupling is the size of eQVzz/h, for the isotope's tabulated quadrupole moment Q (Stone, IAEA, INDC(NDS)-0833, 2021). A site's number counts its element's sites in the structure's order.", "Our tests had no ²H, and no ¹⁴N in a molecule. Where water or a CH₃, NH₃ or NH₄ group turns, a measured coupling is an average, and can be far smaller.", "The remaining notes are on the crystal's structure and ground state.", "In a crystal of molecules, the gap in r²SCAN+rVV10 was typically 35 to 45% narrower than by G₀W₀ in our tests."], "caution": "Some of these results are doubtful; see the notes after them.", "values": {"sites": {"C1": {"Vzz_1e21_V_per_m2": -2.19, "asymmetry": 0.3}, "C2": {"Vzz_1e21_V_per_m2": 3.04, "asymmetry": 0.49}, "C3": {"Vzz_1e21_V_per_m2": -2.32, "asymmetry": 0.38}, "C4": {"Vzz_1e21_V_per_m2": 2.14, "asymmetry": 0.08}, "C5": {"Vzz_1e21_V_per_m2": -0.52, "asymmetry": 0.52}, "C6": {"Vzz_1e21_V_per_m2": 2.33, "asymmetry": 0.32}, "C7": {"Vzz_1e21_V_per_m2": 2.06, "asymmetry": 0.17}, "C8": {"Vzz_1e21_V_per_m2": 2.33, "asymmetry": 0.09}, "C9": {"Vzz_1e21_V_per_m2": 2.42, "asymmetry": 0.11}, "H1": {"Vzz_1e21_V_per_m2": 3.0, "asymmetry": 0.08, "isotope": "2H", "quadrupole_coupling_size_MHz": 0.207, "highest_NQR_line_MHz": 0.16}, "H2": {"Vzz_1e21_V_per_m2": 2.71, "asymmetry": 0.06, "isotope": "2H", "quadrupole_coupling_size_MHz": 0.187, "highest_NQR_line_MHz": 0.143}, "H3": {"Vzz_1e21_V_per_m2": 2.54, "asymmetry": 0.05, "isotope": "2H", "quadrupole_coupling_size_MHz": 0.175, "highest_NQR_line_MHz": 0.134}, "H4": {"Vzz_1e21_V_per_m2": 2.76, "asymmetry": 0.07, "isotope": "2H", "quadrupole_coupling_size_MHz": 0.191, "highest_NQR_line_MHz": 0.147}, "H5": {"Vzz_1e21_V_per_m2": 2.71, "asymmetry": 0.02, "isotope": "2H", "quadrupole_coupling_size_MHz": 0.187, "highest_NQR_line_MHz": 0.141}, "H6": {"Vzz_1e21_V_per_m2": 2.5, "asymmetry": 0.2, "isotope": "2H", "quadrupole_coupling_size_MHz": 0.173, "highest_NQR_line_MHz": 0.138}, "H7": {"Vzz_1e21_V_per_m2": 2.98, "asymmetry": 0.06, "isotope": "2H", "quadrupole_coupling_size_MHz": 0.206, "highest_NQR_line_MHz": 0.158}, "H8": {"Vzz_1e21_V_per_m2": 2.6, "asymmetry": 0.06, "isotope": "2H", "quadrupole_coupling_size_MHz": 0.18, "highest_NQR_line_MHz": 0.137}, "H9": {"Vzz_1e21_V_per_m2": 2.74, "asymmetry": 0.06, "isotope": "2H", "quadrupole_coupling_size_MHz": 0.189, "highest_NQR_line_MHz": 0.145}, "H10": {"Vzz_1e21_V_per_m2": 2.55, "asymmetry": 0.05, "isotope": "2H", "quadrupole_coupling_size_MHz": 0.176, "highest_NQR_line_MHz": 0.134}, "H11": {"Vzz_1e21_V_per_m2": 2.71, "asymmetry": 0.07, "isotope": "2H", "quadrupole_coupling_size_MHz": 0.187, "highest_NQR_line_MHz": 0.144}, "H12": {"Vzz_1e21_V_per_m2": 2.82, "asymmetry": 0.06, "isotope": "2H", "quadrupole_coupling_size_MHz": 0.195, "highest_NQR_line_MHz": 0.149}, "H13": {"Vzz_1e21_V_per_m2": 2.69, "asymmetry": 0.03, "isotope": "2H", "quadrupole_coupling_size_MHz": 0.186, "highest_NQR_line_MHz": 0.141}, "H14": {"Vzz_1e21_V_per_m2": 2.73, "asymmetry": 0.07, "isotope": "2H", "quadrupole_coupling_size_MHz": 0.189, "highest_NQR_line_MHz": 0.145}, "H15": {"Vzz_1e21_V_per_m2": 2.58, "asymmetry": 0.06, "isotope": "2H", "quadrupole_coupling_size_MHz": 0.179, "highest_NQR_line_MHz": 0.137}, "O": {"Vzz_1e21_V_per_m2": 16.0, "asymmetry": 0.94, "isotope": "17O", "quadrupole_coupling_size_MHz": 9.9, "highest_NQR_line_MHz": 2.65}, "N": {"Vzz_1e21_V_per_m2": -10.2, "asymmetry": 0.02, "Vzz_axis": "at 72° to its shortest bond (to C)", "isotope": "14N", "quadrupole_coupling_size_MHz": 5.02, "highest_NQR_line_MHz": 3.79}, "S": {"Vzz_1e21_V_per_m2": 15.9, "asymmetry": 0.48, "isotope": "33S", "quadrupole_coupling_size_MHz": 26.7, "highest_NQR_line_MHz": 13.8}}}, "structure": {"cell": {"a": 5.919, "b": 7.33, "c": 11.446, "alpha": 95.9, "beta": 104, "gamma": 106.15}, "sites": [["C", "2i", 0.0282, 0.22, 0.4545], ["C", "2i", 0.0539, 0.8136, 0.9005], ["C", "2i", 0.0632, 0.7872, 0.77], ["C", "2i", 0.1851, 0.7419, 0.5932], ["C", "2i", 0.2358, 0.7331, 0.9807], ["C", "2i", 0.2454, 0.7756, 0.1149], ["C", "2i", 0.2381, 0.747, 0.7214], ["C", "2i", 0.3472, 0.6911, 0.3137], ["C", "2i", 0.3786, 0.3016, 0.8097], ["H", "2i", 0.1121, 0.2141, 0.5483], ["H", "2i", 0.0586, 0.7431, 0.123], ["H", "2i", 0.1038, 0.9689, 0.936], ["H", "2i", 0.1548, 0.6552, 0.3126], ["H", "2i", 0.1807, 0.5766, 0.9494], ["H", "2i", 0.2426, 0.4097, 0.1266], ["H", "2i", 0.2994, 0.7089, 0.5388], ["H", "2i", 0.2706, 0.1509, 0.7676], ["H", "2i", 0.3007, 0.397, 0.7573], ["H", "2i", 0.3386, 0.9306, 0.1523], ["H", "2i", 0.3634, 0.3286, 0.9025], ["H", "2i", 0.4028, 0.7259, 0.776], ["H", "2i", 0.4173, 0.7947, 0.9681], ["H", "2i", 0.4283, 0.5975, 0.3663], ["H", "2i", 0.4427, 0.8427, 0.3593], ["O", "2i", 0.1894, 0.2678, 0.0922], ["N", "2i", 0.3644, 0.6577, 0.1887], ["S", "2i", 0.1657, 0.1786, 0.3432]], "relaxed_in": "r²SCAN+rVV10", "starting_structure": "a measured one from the Crystallography Open Database"}, "ground_state": {"method": "r²SCAN+rVV10", "program": "dft", "energy_above_hull_meV_per_atom": 153, "magnetic_order": "none"}, "notes_on_the_results": {"notes": ["By Löwdin's projections, N's p orbital along the axis of Vzz holds 1.62 electrons, and the two across it 1.14 each on average. These counts move charge from anions to cations, so they compare only between sites with like neighbours, and to about 0.03 electron. In our tests such counts followed large changes of a gradient, but not always those of about 10%.", "Where the asymmetry is near 1, Vzz's sign and axis say little.", "The remaining notes are on the crystal's structure and ground state.", "Its volume ends 8% smaller than in the measured structure from which it began. The calculation leaves out thermal and zero-point expansion."]}, "run_times": {"this_property": ["r²SCAN+rVV10 single point with electric field gradients (54 atoms, 100 k-points): 22 s on 16 vCPUs (AMD EPYC).", "r²SCAN+rVV10 single point (54 atoms, 100 k-points): 32 s on 16 vCPUs (AMD EPYC).", "Together these used 14 vCPU-minutes."]}}